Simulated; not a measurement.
{"formula": "CrTi4Se8", "space_group": "C2/m", "property": "magnetic moments under pressure", "method": {"name": "r²SCAN, from cells of slightly less and more volume with the shape and atoms relaxed, at 0 K", "program": "dft", "known_error": "In our tests of r²SCAN on three strongly magnetic metals, the net moment's fall with pressure was within 12% of the measured one in two of them, but three times too small in YFe₂, and in 29 crystals whose d ln m/d ln V was 1 or more, another meta-GGA found no magnetic order in half, and typically differed by a factor of two in the rest."}, "notes": ["The remaining notes are on the crystal's structure and ground state.", "Without a U, r²SCAN can turn an insulating sulfide or selenide with moments into a metal, as r²SCAN did GaV₄S₈ in our tests, though most such metals had no gap in HSE06 either.", "r²SCAN can give a metal moments that are too large, or that the real one lacks, and can choose the wrong order."], "values": {"log_moment_slope_with_log_volume": 0.82, "hydrostatic_bulk_modulus_GPa": 47.8}, "structure": {"cell": {"a": 12.303, "b": 7.181, "c": 8.666, "beta": 134.37}, "sites": [["Cr", "2a", 0, 0, 0], ["Ti", "4h", 0, 0.2624, 0.5], ["Ti", "4i", 0.2585, 0, 0.0067], ["Se", "4i", 0.0343, 0, 0.3303], ["Se", "4i", 0.4573, 0, 0.6679], ["Se", "8j", 0.2098, 0.2485, 0.1702]], "relaxed_in": "r²SCAN", "starting_structure": "a calculated one from the Open Quantum Materials Database"}, "ground_state": {"method": "r²SCAN", "program": "dft", "energy_above_hull_meV_per_atom": 0, "magnetic_order": "antiferromagnetic"}, "notes_on_the_results": {"notes": ["With 2% less and more volume (steps of 0.02 in ln V), and the shape and atoms relaxed, in the same magnetic order, the pressure changes by +1.00 and −0.91 GPa, which is a bulk modulus of 47.8 GPa. Each 1% of volume changes a by 0.56%, b by 0.22% and c by 0.39%, and the angles too.", "The integral of the spin density's size, which is 0.37 μB per atom, changes by −1.75% when squeezed and by +1.54% when stretched, so d ln m/d ln V is 0.82."]}, "run_times": {"this_property": ["r²SCAN relaxation in a fixed cell, 7 runs (26 atoms, 180 k-points, spin-polarised): from 88 s (1 step) to 3.5 min (4 steps) on 16 vCPUs (AMD EPYC), summing to 20 min."]}}